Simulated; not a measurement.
{"formula": "C12H8Cu3N14O6", "space_group": "P-1", "property": "effective masses", "method": {"name": "r²SCAN+rVV10 without spin–orbit coupling or phonons, as the bare bands' conductivity masses, averaged over each edge's carriers at 300 K", "program": "The DFT code and BoltzTraP2 26.3.1"}, "notes": ["A carrier's mass is the harmonic mean over directions.", "The distance to the next band is the least at one k-point, among the states within 0.1 eV of the edge.", "A density-of-states mass is that of one band with both spins which would hold as many carriers.", "The moments are held in their order, which a real crystal may have lost at 300 K. Another order, even of nearly the same energy, can halve or double a heavy mass.", "Values are capped at 50 mₑ. A heavier mass is only rough, and the interpolation's noise can make it far too light.", "Coordinates of k are in the reciprocal axes of the conventional cell.", "The remaining notes are on the crystal's structure and ground state.", "r²SCAN makes azides too stable beside N₂. So an azide can seem stable though the real one would release energy by giving off N₂.", "Without a U, the gap in r²SCAN+rVV10 of a compound with moments on an open d shell can be several times too narrow.", "r²SCAN+rVV10 can choose the wrong magnetic order, or give one to a crystal that really has none."], "caution": "Some of these results are doubtful; see the notes after them.", "values": {"electron_mass_mₑ": 21, "electron_masses_by_direction_mₑ": {"at 24° from [111]": 13, "at 20° from b": 19, "at 24° from [10−1]": "over 50"}, "electron_density_of_states_mass_mₑ": 7.6, "effective_density_of_conduction_states_at_300_K_per_cm3": 5.2e+20, "conduction_bottom_at": "zone-boundary point k = (0, 0.5, −0.5)", "distance_to_the_next_conduction_band_of_its_spin_eV": 0.01, "distance_to_the_conduction_bottom_of_the_other_spin_eV": 1.33, "hole_mass_mₑ": 8.5, "hole_masses_by_direction_mₑ": {"at 25° from [111]": 4.2, "at 7° from [1−11]": 11, "at 17° from [1−1−1]": 39}, "hole_density_of_states_mass_mₑ": 5.2, "effective_density_of_valence_states_at_300_K_per_cm3": 3e+20, "valence_top_at": "zone-boundary point k = (0.5, 0, −0.5)", "distance_to_the_next_valence_band_of_its_spin_eV": 0.12, "distance_to_the_valence_top_of_the_other_spin_eV": 0.32}, "structure": {"cell": {"a": 5.18, "b": 10.263, "c": 10.386, "alpha": 115.98, "beta": 102.43, "gamma": 93.64}, "sites": [["Cu", "1a", 0, 0, 0], ["Cu", "2i", 0.4866, 0.8026, 0.9033], ["C", "2i", 0.0583, 0.344, 0.2589], ["C", "2i", 0.031, 0.2593, 0.5378], ["C", "2i", 0.0478, 0.5143, 0.7053], ["C", "2i", 0.0816, 0.6142, 0.4228], ["C", "2i", 0.2709, 0.2623, 0.6307], ["C", "2i", 0.3916, 0.3898, 0.7593], ["O", "2i", 0.1129, 0.7763, 0.7987], ["O", "2i", 0.3045, 0.3519, 0.2933], ["O", "2i", 0.4058, 0.6287, 0.922], ["N", "2i", 0.035, 0.6868, 0.1095], ["N", "2i", 0.0611, 0.2272, 0.9161], ["N", "2i", 0.1684, 0.1349, 0.9392], ["N", "2i", 0.2812, 0.5121, 0.7939], ["N", "2i", 0.371, 0.0249, 0.1181], ["N", "2i", 0.4079, 0.028, 0.2387], ["N", "2i", 0.4441, 0.0258, 0.3501], ["H", "2i", 0.0655, 0.8396, 0.5642], ["H", "2i", 0.2691, 0.6107, 0.491], ["H", "2i", 0.3668, 0.1667, 0.6047], ["H", "2i", 0.4259, 0.5984, 0.1598]], "relaxed_in": "r²SCAN+rVV10", "starting_structure": "a measured one from the Crystallography Open Database"}, "ground_state": {"method": "r²SCAN+rVV10", "program": "dft", "energy_above_hull_meV_per_atom": 440, "magnetic_order": "ferromagnetic", "kind_of_order_is_decided_in_this_method": false}, "notes_on_the_results": {"notes": ["Electrons, whose edge lies at the zone-boundary point k = (0, 0.5, −0.5): 13.2 mₑ at 24° from [111], 18.8 at 20° from b and 69 at 24° from [10−1], with a harmonic mean of 21.0. Their density-of-states mass, that of one band with both spins which would hold as many carriers as all their valleys do, is 7.57 mₑ. At the edge's own wavevector, the next band of its spin lies 0.14 eV higher. Among the states within 0.1 eV of the edge, that vertical distance falls to about 0.01 eV. The other spin's edge lies about 1.33 eV higher.", "The gap of these bands, 1.14 eV, is well under HSE06's, 2.69, but HSE06 can overstate the gaps of such compounds, so either may be the nearer.", "The remaining notes are on the crystal's structure and ground state.", "Its volume ends 6% smaller than in the measured structure from which it began. The calculation leaves out thermal and zero-point expansion.", "The magnetic order is undecided, since the lowest states are too close to rank with confidence.", "The gap depends on the order: in r²SCAN+rVV10 and on the same k-points, another state, with opposed spins and no net moment, has a gap that is 0.06 eV wider."], "on_the_method": {"known_error": "We have no test on magnets or on bands as narrow as its electrons' and holes', whose masses depend strongly on the functional, and whose real carriers often hop as small polarons."}}, "run_times": {"this_property": ["r²SCAN+rVV10 single point with band energies, 5 runs (43 atoms, 96 k-points, spin-polarised): from 68 s (bands at 21 k-points) to 4.8 min (bands at 320 k-points) on 16 vCPUs (Intel Xeon), summing to 14 min.", "BoltzTraP2, band interpolation and Boltzmann transport (43 atoms, 8 bands, 333 irreducible k-points): 5 s on 4 vCPUs (AMD EPYC).", "Together these used 3.7 vCPU-hours."]}}